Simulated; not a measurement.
{"formula": "Ba3CeRu2O9", "space_group": "P6_3/mmc", "property": "a calculation that gave no result", "of": {"calculation": "the electrons' response", "settings": {"functional": "hse06"}}, "method": {"name": "the electrons' response in HSE06, for the crystal as relaxed in r²SCAN", "program": "dft"}, "notes": ["The remaining notes are on the crystal's structure and ground state.", "r²SCAN can choose the wrong magnetic order, or give one to a crystal that really has none."], "caution": "The crystal's structure or ground state is in some doubt; see the notes after the results.", "structure": {"cell": {"a": 5.907, "c": 14.654}, "sites": [["Ba", "2b", 0, 0, 0.25], ["Ba", "4f", "1/3", "2/3", 0.1002], ["Ce", "2a", 0, 0, 0], ["Ru", "4f", "1/3", "2/3", 0.6658], ["O", "6h", 0.5096, 0.0192, 0.25], ["O", "12k", 0.1756, 0.3512, 0.5886]], "relaxed_in": "r²SCAN", "starting_structure": "a measured one from the Crystallography Open Database"}, "ground_state": {"method": "r²SCAN", "program": "dft", "energy_above_hull_meV_per_atom": 0, "magnetic_order": "antiferromagnetic", "kind_of_order_is_decided_in_this_method": false}, "notes_on_the_results": {"notes": ["It was stopped before it finished.", "The remaining notes are on the crystal's structure and ground state.", "The magnetic order is undecided, since the lowest states are too close to rank with confidence.", "A distortion to a lower symmetry shifts atoms by up to 0.05 Å, which is averaged out in the structure that is given.", "Without a U, the gap in r²SCAN of a compound with moments on an open d shell can be several times too narrow.", "The ground state leaves out spin–orbit coupling, which is strong on Ru, and can change or remove the moments, and with them the order and any gap."]}, "run_times": {"this_calculation": ["HSE06 single point (60 atoms, 12 k-points, spin-polarised): 1.7 h on 16 vCPUs (AMD EPYC).", "HSE06 DFPT permittivity and Born charges with their ground state, unfinished (60 atoms, 12 k-points, spin-polarised): 13 h on 32 vCPUs (AMD EPYC).", "Together these used 433 vCPU-hours."]}}